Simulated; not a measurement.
{"formula": "Sc3OsZn2", "space_group": "Cmmm", "property": "Bader charges", "method": {"name": "r²SCAN, with Bader's analysis of the density", "program": "our DFT code", "known_error": "In our tests on over 100 crystals, our DFT code's and VASP's mean charges of an element differed by 0.01 e in the median, and by about 0.3 e at most, in perchlorates, where our DFT code's match a calculation with all the electrons."}, "notes": ["A Bader charge is not an oxidation state: in a salt it's usually smaller, and in an alloy it also counts how the atoms share the space.", "Our own script averages the atoms' charges, and gives any maximum of the density on a bond between two like atoms of a non-metal or metalloid to those atoms.", "Electrons between the atoms, as in an electride, count as an atom's unless the density has a maximum there.", "The values leave out spin–orbit coupling."], "structure": {"cell": {"a": 4.657, "b": 13.902, "c": 3.292}, "sites": [["Sc", "2a", 0, 0, 0], ["Sc", "4i", 0, 0.3428, 0], ["Os", "2c", 0.5, 0, 0.5], ["Zn", "4j", 0, 0.1668, 0.5]], "relaxed_in": "r²SCAN", "starting_structure": "a calculated one from the Alexandria database"}, "values": {"mean_charges_e": {"Sc": 1.5, "Os": -2.23, "Zn": -1.14}, "mean_basin_volumes_Å3": {"Sc": 11.2, "Os": 28.2, "Zn": 22.5}}, "ground_state": {"method": "r²SCAN", "program": "our DFT code", "energy_above_hull_meV_per_atom": 0, "magnetic_order": "none"}, "run_times": {"this_property": ["Our DFT code, r²SCAN single point with Bader charges (6 atoms, 864 k-points): 38 s on 4 vCPUs (Intel Xeon)."]}}